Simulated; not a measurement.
{"formula": "Ca2GeO4", "space_group": "Pnma", "property": "Seebeck coefficient against doping and temperature", "of": {"carriers": "electrons"}, "method": {"name": "Boltzmann equation at a constant relaxation time, on r²SCAN's bands with spin–orbit coupling", "program": "The DFT code and BoltzTraP2 26.3.1", "known_error": "In our only tests with gaps over 1 eV in r²SCAN, on three oxides and TiCoSb, whose gaps reach 2.2 eV, it fell short of all 14 measured coefficients, typically by a third. Our checks add no k-points between the lines that a note describes, so a value can occasionally be off by several times what they show, above all where many bands cross near an edge, as in a supercell."}, "notes": ["Each mass is that of one parabolic band with as many electrons and the same conductivity or Seebeck coefficient.", "The values without an axis are for grains of all orientations side by side.", "While one sign of carrier conducts, the coefficient depends on how the relaxation time changes with energy, and not on its length. The second set of values has scattering in proportion to the density of states, which in doped crystals missed measurements by more, nearly always falling short, and sometimes had the wrong sign.", "The highest power factor is sought among the dopings of 10¹⁷ to 10²¹ per cm³ that give the coefficient the carriers' own sign, and leave the Fermi level within 0.5 eV of the gap.", "Doping only moves the Fermi level in the static crystal's bands, which is crude at 10²¹ per cm³. Phonon drag and polarons are left out, and whether the crystal can be so doped or so heated isn't calculated.", "The remaining notes are on the crystal's structure and ground state.", "The gap in r²SCAN is typically 20 to 30% too narrow, by our tests."], "caution": "The crystal's structure or ground state is in some doubt; see the notes after the results.", "structure": {"cell": {"a": 11.388, "b": 6.778, "c": 5.238}, "sites": [["Ca", "4a", 0, 0, 0], ["Ca", "4c", 0.2204, 0.25, 0.4922], ["Ge", "4c", 0.4039, 0.25, 0.9303], ["O", "4c", 0.0461, 0.25, 0.7124], ["O", "4c", 0.4072, 0.25, 0.2634], ["O", "8d", 0.1637, 0.5438, 0.2837]], "relaxed_in": "r²SCAN", "starting_structure": "a measured one from the Crystallography Open Database"}, "values": {"net_doping_per_cm3": [1e+18, 1e+19, 1e+20, 1e+21], "seebeck_coefficient_microvolt_per_K": {"300 K": [-396, -206, -65, null], "600 K": [-486, -291, -119, null], "900 K": [-540, -344, -161, null]}, "seebeck_coefficient_with_scattering_by_density_of_states_microvolt_per_K": {"300 K": [-350, -164, -41, null], "600 K": [-438, -244, -81, null], "900 K": [-489, -293, -116, null]}, "seebeck_coefficient_by_axis_microvolt_per_K": {"a": {"300 K": [null, null, -65, null], "600 K": [-486, -291, -119, null], "900 K": [-540, -344, -161, null]}, "b": {"300 K": [-396, -206, -66, null], "600 K": [-487, -292, -121, null], "900 K": [-542, -346, -163, null]}, "c": {"300 K": [-395, -205, -64, null], "600 K": [-485, -290, -118, null], "900 K": [-538, -342, -159, null]}}, "conductivity_over_relaxation_time_1e18_per_ohm_m_s": {"300 K": [0.059, 0.59, 5.5, null], "600 K": [0.057, 0.57, 5.4, null], "900 K": [0.055, 0.55, 5.3, null]}, "conductivity_over_relaxation_time_by_axis_1e18_per_ohm_m_s": {"a": {"300 K": [null, null, 5.4, null], "600 K": [0.056, 0.56, 5.3, null], "900 K": [0.054, 0.54, 5.2, null]}, "b": {"300 K": [0.06, 0.59, 5.7, null], "600 K": [0.058, 0.58, 5.6, null], "900 K": [0.056, 0.56, 5.5, null]}, "c": {"300 K": [0.059, 0.59, 5.5, null], "600 K": [0.057, 0.57, 5.4, null], "900 K": [0.055, 0.54, 5.2, null]}}, "fermi_level_above_the_conduction_band_bottom_eV": {"300 K": [-0.05, 0.02, 0.16, null], "600 K": [-0.16, -0.04, 0.14, null], "900 K": [-0.29, -0.11, 0.12, null]}, "conductivity_mass_in_electron_masses": {"300 K": [0.48, 0.48, 0.51, null], "600 K": [0.49, 0.5, 0.52, null], "900 K": [0.51, 0.51, 0.53, null]}, "seebeck_mass_in_electron_masses": {"300 K": [0.47, 0.47, 0.48, null], "600 K": [0.47, 0.47, 0.48, null], "900 K": [0.48, 0.48, 0.49, null]}, "highest_power_factor_over_relaxation_time_1e10_W_per_m_K2_s": {"300 K": 2.8, "600 K": 7.8, "900 K": 14}, "doping_at_that_power_factor_per_cm3": {"300 K": 3e+19, "600 K": 8e+19, "900 K": 1e+20}, "seebeck_coefficient_at_that_power_factor_microvolt_per_K": {"300 K": -134, "600 K": -134, "900 K": -136}, "gap_of_these_bands_eV": 4.33}, "ground_state": {"method": "r²SCAN", "program": "dft", "energy_above_hull_meV_per_atom": 0, "magnetic_order": "none"}, "notes_on_the_results": {"notes": ["The bands have a gap of 4.33 eV, against a gap of 4.32 eV without spin–orbit coupling.", "Within 0.3 eV of their bottom, the conduction bands have minima at Γ (one valley).", "The sums count the calculated bands' states within 1.2 eV of the band edges, with BoltzTraP2's limit on the Fermi function's argument (fd._FD_XMAX) set to 60. For the second set, our script finds the mean squared velocity at each energy in bins of 0.005 meV, on up to eight randomly shifted k-meshes.", "BoltzTraP2 interpolated the bands from 206 k-points that symmetry leaves distinct, and misses further points near the edges by about 1 meV. The crystal's lattice planes lie up to 11.4 Å apart, so each k-point near a band edge was put on a line of 12 across the zone, at right angles to those planes. As a check, the sums were repeated with lines of half as many, and with a Fourier series that is smoother from one line to the next, each time with other random shifts. That changes the given tables of Seebeck coefficients and conductivities by 4% or less, with a coefficient's size taken as at least 86 μV/K and at most 500. Any that it changes by over 5%, or doesn't give, is null, as is an axis's coefficient wherever its conductivity is. So is any mass or power factor that rests on one, or itself changes by over 10%, or whose best doping isn't settled.", "A Seebeck coefficient is also null where the Fermi level would lie over 0.5 eV beyond the gap, which wasn't calculated.", "The remaining notes are on the crystal's structure and ground state.", "Learned potentials relaxed some other structures of this formula and put them higher, and DFT didn't calculate them, so one may still be lower."]}, "run_times": {"this_property": ["r²SCAN+SOC single point with band energies, 4 runs (28 atoms, 24 k-points): from 35 s (bands at 28 k-points) to 3.0 min (bands at 125 k-points) on 16 vCPUs, summing to 5.7 min.", "BoltzTraP2, band interpolation and Boltzmann transport, 3 runs (28 atoms, 28 bands): from 27 s to 33 s (both of those: 206 irreducible k-points) on 4 vCPUs (AMD EPYC), summing to 89 s.", "BoltzTraP2, band interpolation and search for valleys (28 atoms, 28 bands, 87 irreducible k-points): 2 s on 4 vCPUs (AMD EPYC).", "Together these used 96 vCPU-minutes."]}}